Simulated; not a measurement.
{"formula": "Au2Cl3", "space_group": "Fdd2", "property": "relaxed structure and formation energy", "method": {"name": "r²SCAN+rVV10", "program": "dft", "known_error": "On compounds with a large volume per atom in our tests, it missed measured formation enthalpies by 0.06 eV per atom and volumes by 1.7% on average. Its competing phases and elements may have used any of our builds. Put on one zero, their energies agreed within 0.13 meV per atom in nine of ten, but about one magnetic run in fifty ended in another state."}, "notes": ["The values with spin–orbit coupling rest on a further run, with no atom moved and the spins started along c. All the others leave it out.", "The hull is built from a list of measured and predicted phases of these elements, in the same method. Most of those were relaxed by a learned potential and then loosely by DFT, which in a few left the potential's cell as it was.", "In our tests the cohesive energies of 22 transition metals missed by 0.4 eV per atom on average, and a compound carries its elements' errors in proportion.", "A label such as Cl1 counts that element's sites, in the structure's order.", "The formation energy is relative to fcc Au and Cl₂ molecules.", "Its gap is called direct or indirect in the zone of the magnetic cell, which is twice as large as the crystal's primitive cell and folds its bands.", "Its two gaps alone don't show whether spin–orbit coupling has inverted the bands.", "With spin–orbit coupling a gap in r²SCAN+rVV10 is usually too narrow, unless the bands are inverted, so it needn't be nearer the real one than the gap without.", "r²SCAN+rVV10 can choose the wrong magnetic order, or give one to a crystal that really has none."], "caution": "Some of these results are doubtful; see the notes after them.", "values": {"formation_energy_eV_per_atom": -0.294, "energy_above_hull_meV_per_atom": 85, "cohesive_energy_eV_per_atom": 2.61, "band_gap_eV": 0.28, "gap_is_direct": false, "least_direct_gap_eV": 0.39, "density_g_per_cm3": 6.93, "volume_Å3_per_atom": 23.97, "magnetic_order": "antiferromagnetic", "kind_of_order_is_decided_in_this_method": true, "net_moment_μB_per_formula_unit": 0.0, "formation_energy_with_spin_orbit_eV_per_atom": -0.288, "band_gap_with_spin_orbit_eV": 0.17, "dimensions_of_bonding": 3, "is_polar": true, "nearest_neighbours_Å": {"Au–Cl": 2.33}, "neighbours": {"Au": "3 Cl (1 at 2.33, 1 at 2.37 and 1 at 2.60 Å) and 1 Au at 2.64 Å [AuCl₃, flat, with angles of 97, 103 and 160°]", "Cl1": "2 Au at 2.37 Å (68° apart)", "Cl2": "2 Au at 2.33 and 2.60 Å (109° apart)"}, "lowest_mixture_of_other_formulas": [{"formula": "AuCl2", "space_group": "P-1", "share_of_atoms": 0.9, "formation_energy_eV_per_atom": -0.421, "structure_is_from": "the Materials Project"}, {"formula": "Au", "share_of_atoms": 0.1}], "energy_above_that_mixture_meV_per_atom": 85}, "structure": {"cell": {"a": 6.336, "b": 11.057, "c": 13.685}, "sites": [["Au", "16b", 0.0713, 0.1883, 0], ["Cl", "8a", 0, 0, 0.6067], ["Cl", "16b", -0.0026, 0.1601, 0.165]], "relaxed_in": "r²SCAN+rVV10", "before_relaxation": {"source": "a calculated one from the Alexandria database", "space_group": "Fdd2", "cell": {"a": 7.031, "b": 14.229, "c": 12.99}, "sites": [["Au", "16b", 0.103, 0.1884, 0], ["Cl", "8a", 0, 0, 0.599], ["Cl", "16b", 0.0595, 0.1431, 0.1718]]}}, "notes_on_the_results": {"notes": ["DFT reaches this structure both by itself and after a learned potential has taken the relaxation's first steps. No distortion of lower symmetry was looked for, except any that an order of spins or orbitals brings, so the crystal may be unstable against one.", "The crystal's relaxation moved far from the starting structure.", "Through its 3 Cl, Au shares corners with 3 Au (Au–Cl–Au 68 to 109°).", "Another structure of this formula, one built by analogy with a form of Ag₂Cl₃, in space group R-3c, lies 151 meV per atom above the crystal.", "In its magnetic order, a distortion strains the crystal by up to 1.0% and shifts atoms by up to 0.05 Å, which is averaged out in the structure that is given. Before that averaging, half of Au has 3 Cl (1 at 2.33, 1 at 2.37 and 1 at 2.58 Å) and half has 3 Cl (1 at 2.33, 1 at 2.36 and 1 at 2.62 Å).", "In r²SCAN+rVV10, a gap as narrow as this crystal's is often half the real one, or less."]}, "run_times": {"relaxation_and_ground_state": ["The learned potential PET-MAD, first guess at the structure, which DFT may not use (10 atoms): 15 s on 4 vCPUs (AMD EPYC).", "r²SCAN+rVV10 single point, 5 runs (10 atoms): from 14 s (96 k-points, light settings) to 26 s (4×4×4 k-mesh, spin-polarised, light settings) on 4 vCPUs (Intel Xeon), summing to 1.7 min.", "r²SCAN+rVV10 single point, 16 runs (spin-polarised): from 8 s (10 atoms, 4×4×4 k-mesh, light settings) to 2.0 min (20 atoms, 256 k-points) on 16 vCPUs, summing to 7.0 min.", "r²SCAN+rVV10 relaxation, 4 runs (spin-polarised): from 9 s (10 atoms, 63 k-points, 2 steps) to 62 s (20 atoms, 48 k-points, 6 steps) on 16 vCPUs (Intel Xeon), summing to 2.5 min.", "r²SCAN+rVV10 single point with band energies, 4 runs (20 atoms, spin-polarised): from 24 s (24 k-points, bands at 15 k-points) to 3.8 min (256 k-points, bands at 184 k-points) on 16 vCPUs (Intel Xeon), summing to 11 min.", "r²SCAN+rVV10+SOC single point with band energies, 2 runs (20 atoms, 24 k-points): 64 s (bands at 15 k-points) and 64 s (with a search for the band edges over many further k-points) on 16 vCPUs (Intel Xeon).", "Together these used 6.1 vCPU-hours."]}}